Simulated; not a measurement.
{"material": "amorphous Sb₂₇Ge₁₇Te₅₀Se₆", "nominal_atomic_percent": {"Ge": 17.0, "Sb": 27.0, "Se": 6.0, "Te": 50.0}, "how_its_cells_were_made": "A learned potential (a NEP) cooled 6 melts of about 100 atoms (starting temperature 1200 K) at 0.7 to 6.3 K/ps, under 0.3 GPa, and another, PET-MAD, annealed them. VASP, in r²SCAN+rVV10 without spin, then relaxed each glass's atoms and volume at 0 K. The melts were cooled under a load, which was chosen to bring six trial glasses near their measured densities. So fast a quench leaves more disorder than a real glass has, and the composition may really crystallise or unmix.", "cell": "Number 5 of 6. One cell's values scatter about the glass's.", "atoms_in_the_cell": {"Ge": 17, "Sb": 26, "Se": 6, "Te": 49}, "structure": {"method": "A learned potential's quench, last relaxed in r²SCAN+rVV10 by our DFT code.", "cubic_cell_side_angstrom": 14.863, "positions_angstrom": {"Ge": [[7.51, 9.75, 11.94], [6.47, 6.9, 14.2], [9.82, 2.36, 4.57], [0.15, 12.88, 0.09], [10.18, 10.9, 3.47], [6.68, 12.28, 8.22], [9.04, 0.47, 8.45], [7.21, 8.81, 6.3], [14.14, 9.21, 11.58], [8.82, 12.3, 0.56], [13.75, 6.73, 11.44], [2.41, 0.32, 4.09], [14.32, 5.63, 4.53], [6.05, 3.47, 1.29], [10.01, 6.29, 4.04], [2.98, 10.92, 4.3], [4.54, 4.27, 13.1]], "Sb": [[6.88, 4.66, 5.56], [0.76, 10.2, 7.87], [14.44, 12.31, 3.75], [12.71, 13.8, 8.51], [4.3, 8.64, 9.57], [1.11, 2.47, 9.46], [2.2, 1.58, 13.41], [6.96, 10.62, 1.67], [5.34, 3.44, 7.8], [10.35, 8.47, 9.82], [8.9, 5.53, 7.62], [2.38, 12.49, 7.17], [8.87, 4.69, 12.42], [6.26, 1.08, 3.71], [1.26, 3.13, 2.36], [11.8, 3.66, 1.07], [6.03, 11.25, 5.76], [12.61, 10.0, 13.7], [14.63, 6.66, 0.64], [11.77, 2.46, 10.18], [11.73, 0.75, 1.22], [6.33, 14.1, 13.62], [2.08, 9.97, 0.19], [2.68, 5.71, 6.4], [10.37, 13.2, 6.72], [0.21, 13.51, 11.07]], "Se": [[4.85, 3.24, 3.62], [7.91, 1.58, 5.83], [9.64, 8.47, 12.3], [6.28, 9.28, 14.17], [11.01, 12.16, 1.57], [0.61, 10.1, 4.73]], "Te": [[13.85, 3.08, 4.05], [12.52, 7.2, 3.43], [9.74, 8.02, 6.24], [5.79, 7.19, 4.82], [14.24, 9.83, 1.19], [14.36, 1.39, 11.68], [4.64, 14.43, 5.47], [12.97, 1.62, 7.67], [11.92, 6.09, 9.71], [9.58, 8.71, 2.22], [11.0, 4.28, 6.02], [14.48, 0.3, 1.58], [4.66, 5.8, 0.88], [9.02, 3.53, 2.41], [2.19, 12.88, 2.54], [6.59, 14.7, 9.18], [4.81, 11.5, 9.89], [10.84, 14.62, 10.54], [6.96, 8.06, 8.79], [2.25, 13.59, 13.14], [8.07, 12.45, 4.16], [8.92, 2.94, 9.45], [14.81, 6.03, 7.07], [2.84, 2.78, 6.59], [11.23, 0.26, 4.01], [3.59, 2.27, 11.01], [5.04, 12.43, 0.61], [0.41, 14.12, 5.85], [8.57, 12.16, 12.79], [4.38, 1.3, 0.43], [1.74, 5.87, 3.18], [3.77, 5.49, 9.01], [14.76, 3.86, 14.78], [8.32, 0.0, 0.57], [5.86, 6.29, 11.76], [2.36, 14.55, 9.19], [11.91, 11.04, 5.45], [10.77, 2.76, 13.39], [1.51, 10.36, 10.74], [0.97, 5.26, 11.11], [1.78, 7.53, 13.63], [6.85, 2.85, 13.15], [3.2, 8.94, 6.97], [12.47, 10.33, 9.86], [8.78, 6.04, 0.09], [12.39, 6.72, 13.71], [12.92, 12.88, 13.24], [3.58, 9.06, 2.4], [9.15, 11.48, 8.64]]}}, "density": {"method": "The volume that VASP's r²SCAN+rVV10 gave after the learned potential's quench.", "known_error": "It was about 4% under the measured density in 32 chalcogenide glasses and films.", "g_per_cm3": 5.63}, "thermal_conductivity": {"method": "Calculated by the harmonic theory of Allen and Feldman, in r²SCAN+rVV10 without spin, by our plane-wave PAW DFT code. That relaxed the cell's atoms again at its volume, to 0.003 eV/Å, and found its force constants by perturbation theory, at 300 eV and Γ. They were interpolated to 4×4×4 wavevectors, with the long-ranged forces of the Born charges. A mode's diffusivity sums its couplings to the others by the heat flux, and we gave that sum's delta function a Gaussian's standard deviation of 0.29 meV, which is four spacings of the lower half of the modes. The modes have Bose–Einstein statistics, and the structure is frozen at every temperature. Anharmonicity, the long free paths of sound waves, any electrons' heat and a film's interfaces are left out.", "known_error": "It usually reads low, and it failed its check on changes. For about 35 chalcogenide glasses and films at room temperature, it gave a median of about 0.75 of the measured value, and 0.6 to 1.15 for eight in ten. Most bulk selenides read about 0.7, as did Ge₂Sb₂Te₅, the best-measured film, while one laboratory's films and two Te-rich glasses mostly read high. It followed the changes among bulk Ge–Ga–Se glasses, but among like tellurides it did worse than assuming none. Other temperatures are unchecked, and many such glasses soften or crystallise below 600 K.", "cautions": ["Some of these results are doubtful; see the notes after them."], "at_300_k_w_per_m_k": 0.148, "along_x_y_and_z_at_300_k_w_per_m_k": [0.139, 0.16, 0.144], "by_temperature_w_per_m_k": {"100 K": 0.138, "150 K": 0.144, "200 K": 0.146, "250 K": 0.147, "300 K": 0.148, "400 K": 0.148, "500 K": 0.149, "600 K": 0.149}, "notes_on_the_results": {"cautions": ["In this cell, some interpolated modes away from Γ are imaginary, and are left out."]}}, "dielectric_response": {"method": "Perturbation theory in r²SCAN+rVV10 by our DFT code, on one shifted k-point, with the ions' part from the harmonic modes at Γ. One soft mode can dominate that part in a cell.", "known_error": "These weren't checked against measurements, and defect levels in a quenched cell's gap can inflate them. In 99 chalcogenide cells the electronic constant was a median 6% above that of a method in VASP, and the static one 9%. In this cell, the program warned that the k-points may be too few for this response.", "electronic_dielectric_constant": 16.8, "static_dielectric_constant": 34.4, "mean_born_charges_e": {"Ge": 2.27, "Sb": 3.02, "Se": -2.57, "Te": -2.08}}, "notes_on_the_results": {"remarks": ["5 of the 6 melts showed Bragg peaks at first, and ended amorphous only when cooled again, faster."]}, "run_times": ["r²SCAN+rVV10 relaxation, perturbation theory with a field and Allen–Feldman sums in our DFT code (98 atoms): 1,332 s on 16 vCPUs (AMD EPYC)."]}